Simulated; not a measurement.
{"material": "amorphous SiO₂/largely crystalline HfO₂ with an oxide layer of Hg", "family": "dipole layers between amorphous silica and largely crystalline hafnia", "design": {"dopant": "Hg", "codopant": null, "share": 50}, "added_cations_1e14_per_cm2": {"Hg": 7.26}, "method": "Learned potentials made this structure. NEP89 quenched the two films, and PET-MAD relaxed them, and then, with every mass set to 25 u, melted the middle of the stack at 5000 K, held it at 3200 K for 4.5 ps, cooled it to 1400 K in 9 ps and then to 100 K, and relaxed it. r²SCAN at 500 eV (PAW, Γ point, dipole correction) then relaxed it for up to 12 steps, towards 0.12 eV/Å. Atoms tagged 0 stayed where the potentials put them, and those tagged 2 moved as one body. The undoped stacks' and crystalline oxides' values were calculated beforehand in the DFT code, with the same PAW files. A threshold shift is the vacuum step of a blank, which is the same stack with a layer of HfO₂, less this stack's.", "check_against_measurements": "This method missed its check: for six elements, differences between mean shifts were 0.32 V off, where 0.25 was allowed and predicting no change gives 0.44. That supports a large change's direction, and not its size. The other quantities are unchecked. No measured shift was compared for Hg.", "limits": "There is no silicon channel, gate metal or fixed charge, and the layer was put at the interface by hand. The potentials have no explicit long-range electrostatics. PET-MAD's energies favour large dipoles more than r²SCAN's do, so it probably exaggerates differences between layers. The slab's free faces can set its gap. The melt's height is fixed by an assumed volume for each oxide, which the added thickness mostly repeats.", "note": "This is one small glass. Its step scatters from glass to glass by 0.6 to 1.2 V, depending on the layer, so only the mean of many is a prediction. A state's shares are as the DFT code divides it among the atoms, and another division would give other shares.", "zero_of_the_shifts": "The blank only adds HfO₂ to HfO₂, which should shift nothing, yet its vacuum step lies 0.26 ± 0.05 V from that of the stack with no layer, for an unknown cause. So the zero of these shifts is unsure by about that much, and those from the blank were mostly more negative than the measured ones.", "r2SCAN": {"vacuum_step_hafnia_less_silica_eV": -1.109, "slab_gap_eV": 0.441, "highest_filled_state_shares": {"Si": 0.01, "O": 0.8, "Hf": 0.01, "Hg": 0.18}, "lowest_empty_state_shares": {"Si": 0.0, "O": 0.77, "Hf": 0.04, "Hg": 0.19}, "threshold_shift_V": -0.419, "largest_force_left_eV_per_angstrom": 0.351, "dopants": {"Hg": {"effective_coordination_number": 2.27, "oxygen_bond_angstrom": 2.094, "share_of_its_oxygens_on_Si": 0.31, "share_of_its_oxygens_on_Hf": 0.62}}, "Si_O_Si_bridges": 44, "oxygens_on_one_Si": 8, "O_O_bonds": 0}, "structure_from_the_learned_potentials": {"cell_angstrom": [10.5, 10.5, 29.0], "elements": "Si O O O O O O O O O Si O Si O O Si Si Si O O O O Si O O O O O Si O O Si O O O Si Si O O O O O O O O Si O Si O O Si Si Si O Si Si Si Si O O Si O O Si O O O Si O O Si O O O Hf Hf Hf O O Hf Hf O O O O Hf O O O Hf O O Hf O O O Hf O O Hf Hf Hf O Hf O O O O Hf O Hf O O O Hf Hf O O O O Hf O Hf O Hf O O O O Hf O O O O O O O Hf O O O O Hf Hf Hg O O O Hg Hg Hg Hg Hg O Hg Hg O O O O", "tags": "1011111110001011000010010010010011111100010010001011111110001100110001112112111111112222111212121212212112212222211121222121221212221121112112221111111111111111", "positions_angstrom": [[6.647, 4.332, 11.639], [1.604, 3.578, 8.563], [8.138, 9.849, 9.928], [10.165, 3.685, 10.506], [7.659, 5.56, 11.904], [7.045, 0.162, 12.359], [0.47, 6.239, 16.491], [5.726, 4.726, 10.321], [5.601, 9.512, 10.486], [5.848, 6.997, 8.925], [1.526, 3.075, 7.029], [8.261, 9.441, 5.298], [9.102, 2.499, 10.765], [1.726, 1.472, 6.964], [9.836, 6.957, 11.793], [0.33, 7.842, 12.713], [8.939, 3.014, 5.944], [4.393, 4.19, 6.971], [9.164, 0.213, 7.421], [5.529, 4.785, 5.913], [4.012, 1.1, 10.419], [5.599, 0.946, 6.127], [9.341, 0.075, 5.804], [10.408, 9.415, 12.539], [7.541, 5.536, 7.483], [2.897, 3.779, 6.366], [3.758, 1.998, 12.963], [0.413, 10.182, 5.542], [8.28, 0.438, 8.742], [1.616, 5.245, 10.681], [4.138, 5.215, 8.204], [7.196, 8.347, 5.93], [7.683, 3.066, 11.32], [7.435, 8.119, 11.714], [0.487, 10.082, 10.063], [0.385, 0.126, 11.593], [1.554, 9.102, 9.336], [9.258, 7.55, 18.03], [1.435, 9.415, 7.782], [3.192, 10.084, 5.894], [8.231, 4.339, 5.241], [8.975, 1.766, 9.351], [5.116, 2.912, 7.667], [6.744, 0.899, 8.457], [8.404, 6.75, 9.648], [7.1, 5.345, 5.923], [7.702, 2.66, 6.968], [7.386, 6.855, 8.426], [3.01, 9.303, 9.996], [7.171, 6.848, 5.243], [1.236, 3.806, 10.128], [4.86, 5.846, 9.519], [3.008, 1.596, 11.606], [9.856, 1.389, 11.734], [4.352, 10.162, 9.74], [8.331, 6.858, 11.27], [7.069, 9.601, 11.177], [1.708, 10.411, 6.525], [7.702, 8.119, 7.46], [9.097, 1.572, 5.153], [7.615, 4.695, 16.357], [8.631, 5.3, 15.185], [4.488, 10.1, 8.123], [6.295, 1.896, 7.265], [1.332, 7.518, 9.54], [2.134, 2.794, 10.978], [5.653, 8.899, 5.948], [4.717, 10.113, 6.514], [10.487, 3.394, 6.455], [5.729, 4.087, 12.919], [2.162, 6.738, 10.706], [3.768, 6.58, 10.466], [4.846, 5.94, 23.847], [8.798, 2.326, 18.986], [5.278, 6.025, 18.304], [6.284, 9.443, 22.32], [9.429, 7.713, 15.859], [1.429, 2.44, 20.309], [3.838, 7.414, 15.115], [7.738, 0.728, 19.701], [2.729, 7.704, 19.748], [3.981, 7.798, 17.958], [6.651, 2.387, 20.31], [6.522, 6.041, 20.146], [2.404, 5.942, 23.796], [1.034, 2.442, 22.315], [10.096, 9.442, 23.847], [5.17, 0.693, 22.029], [3.659, 2.628, 19.234], [7.68, 4.139, 19.632], [8.998, 5.858, 19.951], [10.418, 7.692, 22.032], [5.234, 9.459, 18.54], [5.171, 7.691, 22.034], [10.24, 9.389, 16.437], [10.42, 4.193, 22.031], [0.177, 9.352, 18.385], [2.404, 2.442, 23.788], [1.441, 7.643, 18.164], [8.95, 4.191, 23.424], [6.287, 2.442, 22.325], [10.427, 5.852, 18.491], [10.096, 5.942, 23.847], [7.902, 7.664, 19.671], [3.781, 5.905, 19.847], [5.17, 4.191, 22.033], [2.445, 0.69, 21.833], [0.153, 7.476, 14.241], [1.035, 5.943, 22.321], [2.404, 9.446, 23.794], [3.698, 4.19, 23.421], [7.655, 2.445, 23.803], [7.698, 4.188, 21.84], [9.584, 1.732, 15.02], [2.535, 4.172, 19.708], [2.6, 6.618, 16.413], [7.697, 0.697, 21.84], [6.494, 7.781, 18.254], [7.697, 7.692, 21.839], [4.845, 9.441, 23.844], [3.698, 0.69, 23.419], [7.728, 8.344, 15.161], [6.284, 5.941, 22.323], [6.392, 5.746, 16.517], [3.699, 7.69, 23.422], [7.654, 9.445, 23.794], [6.507, 9.431, 20.232], [2.448, 4.194, 21.835], [1.273, 9.301, 20.195], [8.949, 7.691, 23.423], [10.098, 2.44, 23.844], [10.418, 0.691, 22.029], [4.07, 0.508, 17.902], [1.219, 5.993, 20.162], [4.845, 2.439, 23.847], [3.58, 5.231, 17.324], [1.076, 4.169, 18.267], [2.675, 0.846, 19.597], [7.655, 5.943, 23.796], [1.224, 0.571, 18.242], [8.61, 4.727, 17.733], [2.447, 7.692, 21.838], [1.035, 9.442, 22.319], [8.95, 0.691, 23.424], [1.552, 2.567, 16.902], [7.054, 3.172, 16.162], [9.038, 9.604, 19.556], [6.74, 0.326, 18.053], [9.053, 1.96, 16.956], [3.975, 4.69, 13.718], [0.133, 4.773, 14.714], [5.374, 2.292, 17.511], [5.8, 7.856, 15.122], [3.798, 9.494, 19.965], [8.225, 0.833, 13.855], [2.585, 1.891, 14.687], [1.88, 0.501, 12.069], [2.25, 5.138, 14.739], [6.027, 4.168, 18.57], [1.819, 7.478, 12.117]]}, "structure_after_r2SCAN": {"cell_angstrom": [10.5, 10.5, 29.0], "elements": "Si O O O O O O O O O Si O Si O O Si Si Si O O O O Si O O O O O Si O O Si O O O Si Si O O O O O O O O Si O Si O O Si Si Si O Si Si Si Si O O Si O O Si O O O Si O O Si O O O Hf Hf Hf O O Hf Hf O O O O Hf O O O Hf O O Hf O O O Hf O O Hf Hf Hf O Hf O O O O Hf O Hf O O O Hf Hf O O O O Hf O Hf O Hf O O O O Hf O O O O O O O Hf O O O O Hf Hf Hg O O O Hg Hg Hg Hg Hg O Hg Hg O O O O", "tags": "1011111110001011000010010010010011111100010010001011111110001100110001112112111111112222111212121212212112212222211121222121221212221121112112221111111111111111", "positions_angstrom": [[6.77, 4.297, 11.585], [1.604, 3.578, 8.563], [8.139, 9.839, 9.922], [10.284, 3.575, 10.579], [7.759, 5.538, 11.884], [7.1, 0.14, 12.368], [0.752, 5.788, 16.459], [5.814, 4.703, 10.296], [5.609, 9.492, 10.52], [5.848, 6.997, 8.925], [1.526, 3.075, 7.029], [8.261, 9.441, 5.298], [9.188, 2.421, 10.768], [1.726, 1.472, 6.964], [9.896, 7.02, 11.742], [0.436, 7.772, 12.713], [8.939, 3.014, 5.944], [4.393, 4.19, 6.971], [9.164, 0.213, 7.421], [5.529, 4.785, 5.913], [4.049, 1.095, 10.315], [5.599, 0.946, 6.127], [9.341, 0.075, 5.804], [10.577, 9.377, 12.688], [7.541, 5.536, 7.483], [2.897, 3.779, 6.366], [3.951, 1.862, 12.871], [0.413, 10.182, 5.542], [8.28, 0.438, 8.742], [1.615, 5.24, 10.702], [4.138, 5.215, 8.204], [7.196, 8.347, 5.93], [7.784, 3.028, 11.29], [7.47, 8.106, 11.729], [0.496, 9.922, 10.131], [0.456, 0.041, 11.629], [1.593, 9.041, 9.319], [9.771, 7.092, 18.127], [1.435, 9.415, 7.782], [3.192, 10.084, 5.894], [8.231, 4.339, 5.241], [9.032, 1.736, 9.341], [5.116, 2.912, 7.667], [6.744, 0.899, 8.457], [8.422, 6.759, 9.635], [7.1, 5.345, 5.923], [7.702, 2.66, 6.968], [7.386, 6.855, 8.426], [3.038, 9.269, 9.999], [7.171, 6.848, 5.243], [1.321, 3.788, 10.142], [4.906, 5.808, 9.509], [3.111, 1.581, 11.54], [9.878, 1.267, 11.737], [4.379, 10.125, 9.726], [8.384, 6.867, 11.253], [7.089, 9.581, 11.173], [1.708, 10.411, 6.525], [7.702, 8.119, 7.46], [9.097, 1.572, 5.153], [7.898, 4.079, 16.454], [8.827, 4.46, 15.157], [4.488, 10.1, 8.123], [6.295, 1.896, 7.265], [1.436, 7.445, 9.469], [2.32, 2.864, 10.987], [5.653, 8.899, 5.948], [4.717, 10.113, 6.514], [10.487, 3.394, 6.455], [5.92, 3.983, 12.896], [2.232, 6.699, 10.678], [3.832, 6.504, 10.497], [5.443, 5.451, 23.874], [9.381, 1.842, 19.004], [5.773, 5.63, 18.395], [6.882, 8.954, 22.347], [9.819, 7.326, 15.897], [2.095, 1.968, 20.255], [4.159, 6.796, 15.246], [8.355, 0.243, 19.752], [3.283, 7.235, 19.77], [4.547, 7.324, 18.062], [7.229, 1.894, 20.318], [7.089, 5.532, 20.12], [3.001, 5.453, 23.823], [1.631, 1.953, 22.342], [10.694, 8.953, 23.874], [5.767, 0.204, 22.056], [4.188, 2.084, 19.39], [8.237, 3.639, 19.703], [9.556, 5.334, 20.02], [11.016, 7.203, 22.059], [5.863, 8.995, 18.586], [5.768, 7.202, 22.06], [10.6, 8.992, 16.517], [11.017, 3.704, 22.058], [0.699, 8.825, 18.396], [3.001, 1.954, 23.815], [1.958, 7.108, 18.155], [9.547, 3.702, 23.451], [6.884, 1.953, 22.352], [10.877, 5.354, 18.506], [10.694, 5.452, 23.874], [8.458, 7.184, 19.728], [4.359, 5.477, 19.989], [5.767, 3.702, 22.06], [3.043, 0.201, 21.86], [0.331, 7.203, 14.196], [1.632, 5.454, 22.348], [3.001, 8.957, 23.82], [4.295, 3.701, 23.448], [8.252, 1.956, 23.83], [8.295, 3.698, 21.867], [9.84, 1.449, 14.959], [3.06, 3.861, 19.633], [2.906, 5.956, 16.46], [8.295, 0.208, 21.867], [7.057, 7.314, 18.289], [8.294, 7.203, 21.866], [5.442, 8.952, 23.871], [4.295, 0.201, 23.445], [8.026, 7.737, 15.306], [6.881, 5.452, 22.35], [6.688, 5.156, 16.604], [4.296, 7.201, 23.449], [8.252, 8.956, 23.82], [7.1, 8.941, 20.251], [3.045, 3.704, 21.861], [1.886, 8.853, 20.195], [9.546, 7.202, 23.45], [10.695, 1.952, 23.871], [11.016, 0.202, 22.056], [4.656, 0.121, 17.936], [1.787, 5.5, 20.145], [5.442, 1.95, 23.874], [3.889, 4.696, 17.648], [1.5, 3.687, 18.281], [3.152, 0.23, 19.665], [8.252, 5.454, 23.822], [1.78, 0.022, 18.249], [8.95, 4.262, 17.782], [3.044, 7.202, 21.865], [1.632, 8.953, 22.346], [9.547, 0.202, 23.45], [1.928, 1.994, 16.918], [7.264, 2.527, 16.498], [9.628, 9.121, 19.633], [7.286, -0.099, 18.128], [9.522, 1.476, 16.948], [4.137, 4.35, 13.696], [0.361, 4.096, 14.827], [5.716, 1.938, 17.993], [6.116, 7.246, 15.18], [4.394, 9.028, 19.97], [8.361, 0.715, 13.821], [2.91, 1.477, 14.634], [1.939, 0.54, 12.007], [2.469, 4.608, 14.851], [6.406, 3.686, 18.754], [1.911, 7.476, 12.072]]}, "run_times": ["melt and quench of 2 cells with the learned potential PET-MAD, 64 runs (160 atoms): 2,447 to 7,797 s each on 4 vCPUs (AMD EPYC, Intel Xeon).", "r²SCAN relaxation, 121 runs (160 atoms): 114 to 1,939 s each on 16 vCPUs (AMD EPYC, Intel Xeon).", "HSE06 single point, 3 runs (160 atoms): 553 to 1,151 s each on 16 vCPUs (AMD EPYC, Intel Xeon)."]}